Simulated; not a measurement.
{"formula": "Zr2Se3S", "space_group": "Pmn2_1", "property": "point defect", "of": {"defect": "S vacancy"}, "method": {"name": "HSE06 supercell at one k-point, with the atoms held where r²SCAN+rVV10 left them after a search in PBEsol, and corrected for its size", "program": "VASP 6.6.1, with our DFT code for the band gap and the permittivities, our DFT code for the step to the valence-band top, and pydefect 0.10.1 for the correction", "known_error": "Seven anion vacancies' levels were 0.5 eV from measured ones on average. Any check of this hybrid's levels against measurement, here or in the notes, used r²SCAN's step from the supercell's highest filled level to the valence-band top. None was repeated with the hybrid's own step, which is used here. That step is calculated in our DFT code, and is taken to be the same in VASP."}, "caution": "The crystal's structure or ground state is in some doubt; see the notes after the results.", "values": {"host_band_gap_eV": 1.18, "stable_charges": [2, 1, 0], "further_charges_may_be_stable": true, "transition_levels": [{"charges": "+2/+1", "above_valence_band_eV": null, "below_conduction_band_eV": null}, {"charges": "+1/0", "above_valence_band_eV": null, "below_conduction_band_eV": null}]}, "structure": {"cell": {"a": 3.762, "b": 6.513, "c": 12.418}, "sites": [["Zr", "2a", 0, 0.0804, 0], ["Zr", "2a", 0, 0.4146, 0.4987], ["Se", "2a", 0, 0.4163, 0.1253], ["Se", "2a", 0, 0.7491, 0.8703], ["Se", "2a", 0, 0.75, 0.3713], ["S", "2a", 0, 0.0837, 0.6108]], "relaxed_in": "r²SCAN+rVV10", "starting_structure": "a calculated one from the Open Quantum Materials Database"}, "ground_state": {"method": "r²SCAN+rVV10", "program": "our DFT code", "energy_above_hull_meV_per_atom": 7, "magnetic_order": "none"}, "notes_on_the_results": {"notes": ["Charges from +2 to 0 were calculated, in a supercell of 48 atoms whose images lie 10.0 Å apart. There, at one mean-value k-point, away from Γ, VASP relaxed five defect structures with PBEsol, and then, with r²SCAN+rVV10, the best at each charge that the defect held. A relaxation stops, often at its first step in the second functional, once it is predicted to gain under 4 meV more in the first or 8 meV in the second, and that gain is counted. One that runs out of steps may have up to 50 meV left. The size correction (after Kumagai and Oba) uses a static permittivity taken as 6 to 51 by axis. In our DFT code's perturbation theory with r²SCAN a polar vibration is too near zero in frequency to fix the permittivity, and that vibration is taken as real and very soft.", "VASP then ran HSE06 on three of the defect's structures and on the perfect cell, with the atoms held. Those are the states that were stable in r²SCAN or might become so, and the hybrid hasn't tested any other charge. The valence-band top is the perfect cell's highest level, moved by HSE06's own step from its k-point to the true top, and the gap of 1.2 eV is HSE06's by our DFT code. The step from the perfect cell's highest filled level to the valence-band top is 0.36 eV, by two HSE06 runs in our DFT code on r²SCAN+rVV10's structures: the perfect supercell at its one k-point, and the crystal's own cell on a k-mesh. Having only one k-point shifts that level, usually downwards through the exact exchange, and counting the step from it cancels that error.", "As the Fermi level rises through the gap, the defect's charge goes from +2 to +1, then 0. (+1/0) isn't settled: at a charge of 0, a further electron may well be held like the one before it, but this method can't show by how much. It isn't known whether the defect can turn negative.", "At a charge of +2, its 3 nearest Zr (at first 2.56 Å away) move about 0.35 Å outwards. At a charge of +1, with one unpaired electron and 85% of the atoms' spin on seven Zr, its 3 nearest Zr (at first 2.56 Å away) move about 0.35 Å outwards.", "At one or more charges, the potentials at the distant atoms, on which the correction for the supercell's size is aligned, disagree among themselves. So that correction is unusually uncertain there, and the values that it's likeliest to spoil aren't given.", "The remaining notes are on the crystal's structure and ground state.", "At its size, the gap in r²SCAN+rVV10 is typically 20 to 40% too narrow, by our tests, and can be under half the real one."]}, "run_times": {"this_property": ["Our DFT code, r²SCAN single point, 2 runs (12 atoms): 13 s (30 k-points) and 25 s (150 k-points) on 4 vCPUs (AMD EPYC).", "Our DFT code, r²SCAN single point with band energies (12 atoms, 80 k-points, bands at 98 k-points): 24 s on 16 vCPUs (AMD EPYC).", "Our DFT code, r²SCAN single point with band energies (12 atoms, 80 k-points, bands at 9 k-points): 17 s on 4 vCPUs (AMD EPYC).", "Our DFT code, HSE06 single point (12 atoms, 48 k-points): 2.5 min on 16 vCPUs (Intel Xeon).", "Our DFT code, r²SCAN single point with band energies (12 atoms, 64 k-points, bands at 4 k-points): 19 s on 4 vCPUs (Intel Xeon).", "Our DFT code, r²SCAN DFPT Γ-point phonons, permittivity and Born charges with their ground state (12 atoms, 80 k-points, 336-point k-mesh for the density and further k-points of its own for the field's response): 5.3 min on 16 vCPUs (Intel Xeon).", "pydefect, finite-size charge corrections, 7 runs: 2 to 4 s each on 4 vCPUs (AMD EPYC), summing to 22 s.", "Our DFT code, HSE06 single point of the perfect supercell for the step to the valence-band top (48 atoms, 1 k-point): 38 s on 16 vCPUs (Intel Xeon).", "Our DFT code, HSE06 single point with band edges for the step to the valence-band top (12 atoms, 56 k-points): 50 s on 16 vCPUs (Intel Xeon).", "Its runs, timed or not, include those on the perfect crystal, and the semilocal search for the defect's structures."]}}